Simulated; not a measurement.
{"formula": "Ca2MoF8", "space_group": "C2/m", "property": "lattice thermal conductivity", "of": {"temperature_K": 600}, "method": {"name": "the phonons' Boltzmann equation with three-phonon, four-phonon and isotope scattering but none by spins, and wave-like tunnelling between branches, on forces from r²SCAN+U", "program": "The DFT code, phono3py 4.13 and FourPhonon 1.3, with our own scripts for the force constants", "known_error": "In our tests near 300 K, some in PBEsol, crystals that were too anharmonic for this method or had imaginary modes came out at 0.3 to 4 times the measured value."}, "notes": ["The crystal is taken as perfectly ordered, and any mixing of its elements on one kind of site, as in a solid solution, would usually lower the conductivity, and greatly if their masses differ widely.", "The forces are those of the ferromagnetic state that was calculated, at 0 K. Heat that the spins carry is left out, and so is their scattering of phonons. That scattering would lower the lattice's part, above all where the spins are disordered. In our test at 300 K, MnF₂, MnO and MnTe, and NiO and Fe₂O₃ with a U, came out at 0.7 to 1.4 times their measured conductivities, but Cr₂O₃ at 3.4 times.", "An element's sites are numbered in the order in which the structure lists them.", "Wavevectors q are in the reciprocal axes of the conventional cell.", "The remaining notes are on the crystal's structure and ground state.", "The gap in r²SCAN+U may be too narrow, but a U on Mo or W can also open a gap in a crystal that is really a metal.", "r²SCAN+U can choose the wrong magnetic order, or give one to a crystal that really has none."], "caution": "Some of these results are doubtful; see the notes after them.", "structure": {"cell": {"a": 11.343, "b": 3.664, "c": 8.031, "beta": 105.85}, "sites": [["Ca", "4i", 0.2368, 0, 0.6888], ["Mo", "2a", 0, 0, 0], ["F", "4i", 0.0812, 0, 0.8103], ["F", "4i", 0.184, 0, 0.1275], ["F", "4i", 0.329, 0, 0.4687], ["F", "4i", 0.4497, 0, 0.8579]], "relaxed_in": "r²SCAN+U (U = 2.7 eV on Mo)", "starting_structure": "a calculated one from the Alexandria database"}, "values": {"conductivity_W_per_m_K": null}, "ground_state": {"method": "r²SCAN+U", "program": "dft", "energy_above_hull_meV_per_atom": 71, "magnetic_order": "ferromagnetic", "kind_of_order_is_decided_in_this_method": false}, "notes_on_the_results": {"notes": ["The conductivity isn't settled, since at 600 K the calculated widths of its phonons are on average 12.1% of their frequencies, and we trust this perturbation theory only up to 8%. The fitted force constants give no imaginary phonon.", "The solution itself came to 1.72 W/(m K), as a mean over directions. That and the figures below may be far off, and count as no values. In our tests, crystals that were too anharmonic mostly came out at 0.4 to 0.9 times their measured conductivities, but CuI at 4 times. The force constants were fitted to the forces in 128 randomly displaced supercells, with Born charges found by perturbation theory with PBEsol+U, on the crystal as relaxed in that, with a U of 4.38 eV on Mo.", "By direction, the solution came to 1.32 W/(m K) along a, 2.51 along b and 1.35 along c, and its principal values are 1.27, 1.38 and 2.51. The lowest lies 31° from the normal to b and c.", "The heat capacity is 2.71 MJ/(m³ K). In displacements as large as classical thermal motion's, the cubic forces are 26% of the harmonic ones. The strongest bonds set that figure, which says little of a loosely held atom. Over all the modes, most of which carry little heat, the phonons' widths are on average 12.1% of their frequencies. Four-phonon collisions make 19% of the scattering of those that carry the heat.", "Half of the heat is carried by phonons below 51 cm⁻¹, and nine tenths below 263, in a spectrum that reaches 625. Half is carried by free paths of over 6.0 nm, in modes that hold 1.2% of the heat capacity. Half is carried by phonons that are faster than 2.5 km/s, and half by those that live longer than 1.7 ps. These medians follow whichever modes still carry the heat, so more scattering can raise them.", "By frequency, in steps of 50 cm⁻¹ from zero, the shares of the heat are 47, 25, 8, 6, 3, 2, 3 and 2%, with 4% above 400. By branch, counted from the lowest at each wavevector, the first 6 carry 31, 21, 17, 5, 4 and 2%, and the other 27 together 20%.", "These are the 8 modes with the largest shares of the heat on this mesh of 910 wavevectors, each with its number of equivalent wavevectors, its frequency, speed and lifetime, and their joint share: branch 3 at q = (1/5, 0, 0), ×2, 26 cm⁻¹, 4.9 km/s, 10 ps, 2.3%; branch 1 at q = (0, 1/13, 0), ×2, 14 cm⁻¹, 2.2 km/s, 39 ps, 2.1%; branch 2 at q = (1/5, 0, 0), ×2, 15 cm⁻¹, 2.8 km/s, 26 ps, 1.9%; branch 1 at q = (0, 0, 1/7), ×2, 12 cm⁻¹, 1.9 km/s, 54 ps, 1.8%; branch 1 at q = (0, 1/13, 1/7), ×4, 22 cm⁻¹, 2.7 km/s, 13 ps, 1.7%; branch 1 at q = (1/5, 0, 0), ×2, 13 cm⁻¹, 2.2 km/s, 35 ps, 1.5%; branch 2 at q = (1/5, 0, −1/7), ×2, 13 cm⁻¹, 1.9 km/s, 37 ps, 1.2%; branch 3 at q = (1/5, 1/13, 0), ×4, 50 cm⁻¹, 5.9 km/s, 2.0 ps, 1.2%. The modes nearest Γ also stand for the longer waves that the mesh misses, so their shares, and those of the lowest frequencies, depend on the mesh. The four-phonon rates are sampled at random, so the lifetime and share of a mode that is scattered mostly that way can be far off.", "It would be 16% higher without four-phonon scattering, the same with one isotope of each element, and the same by relaxation times, which treat every collision as resisting the flow. Tunnelling between modes gives 39% of it, or 0.67 W/(m K), which is left out of the shares of the heat above. Our own correction for the longest sound waves, which phono3py's mesh samples poorly, gives 7% of the conductivity. In grains of 100 nm, whose walls scatter every phonon, it is 1.58 W/(m K), or 92% as much. That includes 0.67 W/(m K) of tunnelling, which was calculated again with the walls' scattering added to the modes' widths. Of the heat in those grains, tunnelling aside, half is carried below 58 cm⁻¹ and nine tenths below 299, and the lowest three branches carry 65%. With tunnelling, the conductivity within such a grain is 1.20 W/(m K) along a, 2.37 along b and 1.21 along c. Tunnelling isn't calculated again for the mean values without four-phonon scattering and with one isotope of each element, but is held at 0.67 W/(m K).", "By the fitted force constants, the lowest optical mode at Γ is 90 cm⁻¹, with 93% of its kinetic energy on F (45% on F1 and 34% on F2); and the lowest mode of the waves that double the cell, at q = (1, 0, 1/2), is 29 cm⁻¹, with 47% of its kinetic energy on F (14% on F3 and 13% on F4), 33% on Mo and 20% on Ca. Under 40 cm⁻¹ the fit can be off by tens of cm⁻¹, and can hide a weak instability. A mode can be low because its atoms are heavy, so these shares needn't show which atom is held most loosely.", "At 600 K its phonons are strongly damped. Heat then also shifts their frequencies, which is left out, and can change the value by a third or more.", "A separate calculation of its harmonic spectrum, by frozen waves, found no imaginary mode at its own wavevectors.", "The remaining notes are on the crystal's structure and ground state.", "The magnetic order is undecided, since the lowest states are too close to rank with confidence.", "The gap depends on the order: in r²SCAN+U and on the same k-points, another state, with opposed spins and no net moment, has a gap that is 0.07 eV wider.", "A U works against bonds between atoms of Mo or W, and favours moments in their place. In this crystal, atoms of Mo or W have moments, and their polyhedra share edges or faces. Not all such neighbours really bond. But if these do, their moments, their couplings and the gap may be false, and a form with shorter bonds may be more stable."]}, "run_times": {"this_property": ["Drawing of randomly displaced supercells: 2 s on 4 vCPUs (AMD EPYC).", "r²SCAN+U single point, 96 runs (spin-polarised): from 10 s (55 atoms, 4 k-points) to 35 s (55 atoms, 8 k-points) on 16 vCPUs, summing to 34 min.", "r²SCAN+U single point, 36 runs (spin-polarised): from 26 s to 61 s (both of those: 33 atoms, 2×2×2 k-mesh) on 4 vCPUs, summing to 22 min.", "PBEsol+U single point, 5 runs (11 atoms, spin-polarised): from 6 s (30 k-points, light settings) to 18 s (81 k-points) on 4 vCPUs, summing to 66 s.", "PBEsol+U search for the lowest filling of the orbitals, 2 runs (11 atoms, 16 k-points, spin-polarised, light settings): 9 to 27 s each on 4 vCPUs (Intel Xeon).", "PBEsol+U relaxation (11 atoms, 81 k-points, spin-polarised, 6 steps): 10 s on 16 vCPUs (Intel Xeon).", "PBEsol+U single point with band energies, 2 runs (11 atoms, 240 k-points, spin-polarised): 9 s (bands at 31 k-points) and 11 s (bands at 134 k-points) on 16 vCPUs (Intel Xeon).", "PBEsol+U DFPT permittivity and Born charges with their ground state (11 atoms, 108 k-points, further k-points of its own for the field's response, spin-polarised): 31 s on 16 vCPUs (Intel Xeon).", "phono3py and FourPhonon, phonon Boltzmann transport with three-phonon scattering and randomly sampled four-phonon processes, after a fit of force constants to given forces (11 atoms, 910 three-phonon q-points): 7.2 min on 16 vCPUs (AMD EPYC).", "Together these used 13 vCPU-hours."]}}